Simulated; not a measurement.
{"formula": "FeCH3PO3·H2O", "space_group": "P2_1", "property": "effective masses", "method": {"name": "r²SCAN+rVV10 without spin–orbit coupling or phonons, as the bare bands' conductivity masses, averaged over each edge's carriers at 300 K", "program": "The DFT code and BoltzTraP2 26.3.1", "known_error": "We have no test on magnets or on bands as narrow as its electrons' and holes', whose masses depend strongly on the functional, and whose real carriers often hop as small polarons."}, "notes": ["The layers lie in the ab plane.", "A carrier's mass is the harmonic mean over directions.", "The distance to the next band is the least at one k-point, among the states within 0.1 eV of the edge.", "The moments are held in their order, which a real crystal may have lost at 300 K. Another order, even of nearly the same energy, can halve or double a heavy mass.", "Values are capped at 50 mₑ. A heavier mass is only rough, and the interpolation's noise can make it far too light.", "Coordinates of k are in the reciprocal axes of the conventional cell.", "The remaining notes are on the crystal's structure and ground state.", "Without a U, the gap in r²SCAN+rVV10 of a compound with moments on an open d shell can be several times too narrow.", "r²SCAN+rVV10 can choose the wrong magnetic order, or give one to a crystal that really has none."], "caution": "Some of these results are doubtful; see the notes after them.", "structure": {"cell": {"a": 5.662, "b": 4.751, "c": 8.596, "beta": 90.47}, "sites": [["Fe", "2a", 0.2458, 0, 0.4737], ["H", "2a", 0.0804, 0.4263, 0.9465], ["H", "2a", 0.0866, 0.3939, 0.2861], ["H", "2a", 0.2536, 0.1203, 0.9115], ["H", "2a", 0.3571, 0.4511, 0.2976], ["H", "2a", 0.3925, 0.444, 0.9623], ["C", "2a", 0.2458, 0.3485, 0.8986], ["P", "2a", 0.2614, 0.4364, 0.697], ["O", "2a", 0.0533, 0.287, 0.6106], ["O", "2a", 0.2401, 0.3025, 0.2835], ["O", "2a", 0.2543, 0.7526, 0.6782], ["O", "2a", 0.4868, 0.2978, 0.6288]], "relaxed_in": "r²SCAN+rVV10", "starting_structure": "a calculated one from the Materials Project"}, "values": {"electron_mass_mₑ": 42, "electron_masses_by_direction_mₑ": {"along a": 16, "along b": "over 50", "along c": "over 50"}, "electron_mass_within_layers_mₑ": 28, "electron_density_of_states_mass_mₑ": 28, "effective_density_of_conduction_states_at_300_K_per_cm3": 3.7e+21, "conduction_bottom_at": "near k = (0, 0.34, 0.09)", "distance_to_the_next_conduction_band_of_its_spin_eV": 0.02, "hole_mass_mₑ": "over 50", "hole_masses_by_direction_mₑ": {"along b": "over 50", "at 3° from the normal to the bc plane": "over 50", "at 3° from c": "over 50"}, "hole_mass_within_layers_mₑ": "over 50", "hole_density_of_states_mass_mₑ": 33, "effective_density_of_valence_states_at_300_K_per_cm3": 4.8e+21, "valence_top_at": "zone-boundary point k = (0.5, 0.5, 0)", "distance_to_the_next_valence_band_of_its_spin_eV": 1.8}, "ground_state": {"method": "r²SCAN+rVV10", "program": "dft", "energy_above_hull_meV_per_atom": 44, "magnetic_order": "antiferromagnetic"}, "notes_on_the_results": {"notes": ["Electrons, whose edge lies at a point near k = (0, 0.34, 0.09): 16.2 mₑ along a, 100 along b and 1400 along c, with a harmonic mean of 41.6. Within the layers the mass runs from 16.2 mₑ along a to 100 along b, with a harmonic mean of 28.0, or 24.5 with the heavier counted as 50. Their density-of-states mass, with all bands and valleys, is 28.2 mₑ. At the edge's own wavevector, the next band of its spin lies 0.06 eV higher. Among the states within 0.1 eV of the edge, that vertical distance falls to about 0.02 eV.", "Holes, whose edge lies at the zone-boundary point k = (0.5, 0.5, 0): 140 mₑ along b, 400 at 3° from the normal to the bc plane and 4800 at 3° from c, with a harmonic mean of 310. Within the layers the mass runs from 140 mₑ along b to 400 along a, with a harmonic mean of 210. Their density-of-states mass, with all bands and valleys, is 33.2 mₑ. At the edge's own wavevector, the next band of its spin lies 1.83 eV lower. Among the states within 0.1 eV of the edge, that vertical distance falls to about 1.80 eV.", "HSE06 puts the conduction bottom at Γ, so the electrons' masses may differ from these.", "The gap of these bands, 1.37 eV, is well under HSE06's, 4.11, but HSE06 can overstate the gaps of such compounds, so either may be the nearer.", "The remaining notes are on the crystal's structure and ground state.", "The crystal's relaxation began in space group Pc with 24 atoms in the primitive cell, and didn't keep that symmetry."]}, "run_times": {"this_property": ["r²SCAN+rVV10 single point with band energies, 5 runs (24 atoms, 168 k-points, spin-polarised): from 43 s (bands at 1 k-point) to 1.7 min (bands at 320 k-points) on 16 vCPUs (AMD EPYC), summing to 5.5 min.", "BoltzTraP2, band interpolation and Boltzmann transport (24 atoms, 6 bands, 182 irreducible k-points): 4 s on 4 vCPUs (Intel Xeon).", "Together these used 89 vCPU-minutes."]}}